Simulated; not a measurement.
{"formula": "C16H15NOS", "space_group": "P1", "property": "spin–orbit splittings at the band edges", "method": {"name": "r²SCAN with spin–orbit coupling", "program": "dft", "known_error": "In our tests on 11 semiconductors with no atom heavier than tellurium, r²SCAN's split-off energies were typically 5% under the measured ones (in Carrier and Wei, arXiv:cond-mat/0403409), while its gaps are usually too narrow, and its spin splittings have had only one test against measurement (Sakano et al., arXiv:1205.3005)."}, "notes": ["The bands, and so the gap, were made self-consistent with spin–orbit coupling, with no atom moved.", "Coordinates of k are in the reciprocal axes of the conventional cell.", "The remaining notes are on the crystal's structure and ground state.", "In a crystal of molecules, the gap in r²SCAN+rVV10 was typically 35 to 45% narrower than by G₀W₀ in our tests."], "values": {"r²SCAN_gap_without_the_coupling_eV": 2.06, "r²SCAN_gap_with_the_coupling_eV": 2.06, "valence_top_at": "zone-boundary point k = (0, 0.5, −0.5)", "conduction_bottom_at": "near k = (−0.48, 0.48, 0.25)", "valence_spin_splitting_meV": 0, "valence_spin_splitting_coefficient_α_eV_Å": "under 0.05", "conduction_spin_splitting_meV": 0, "conduction_spin_splitting_coefficient_α_eV_Å": "under 0.05"}, "structure": {"cell": {"a": 6.088, "b": 6.659, "c": 8.44, "alpha": 103, "beta": 94.94, "gamma": 109.94}, "sites": [["C", "1a", 0, 0, 0], ["C", "1a", 0.0222, 0.5587, 0.3701], ["C", "1a", 0.1121, 0.7506, 0.1091], ["C", "1a", 0.1406, 0.8754, 0.9877], ["C", "1a", 0.1866, 0.5207, 0.2728], ["C", "1a", 0.2305, 0.6132, 0.1421], ["C", "1a", 0.283, 0.2179, 0.6227], ["C", "1a", 0.2935, 0.859, 0.869], ["C", "1a", 0.3895, -0.0017, 0.7779], ["C", "1a", 0.454, 0.1849, 0.5026], ["C", "1a", 0.5509, 0.9526, 0.6663], ["C", "1a", 0.6041, 0.3829, 0.8556], ["C", "1a", 0.6578, 0.147, 0.5963], ["C", "1a", 0.7853, 0.3547, 0.7424], ["C", "1a", 0.8983, 0.6898, 0.3387], ["C", "1a", 0.9469, 0.7862, 0.2088], ["H", "1a", 0.1067, 0.0885, 0.578], ["H", "1a", 0.2801, 0.4168, 0.2998], ["H", "1a", 0.2679, 0.3795, 0.6355], ["H", "1a", 0.3445, 0.7152, 0.8508], ["H", "1a", 0.357, 0.5808, 0.0673], ["H", "1a", 0.3618, 0.0447, 0.3945], ["H", "1a", 0.5311, 0.3327, 0.4595], ["H", "1a", 0.5882, 0.5435, 0.8649], ["H", "1a", 0.6595, 0.3755, 0.9801], ["H", "1a", 0.7781, 0.1133, 0.5149], ["H", "1a", 0.7726, 0.7197, 0.4158], ["H", "1a", 0.851, 0.4995, 0.6945], ["H", "1a", 0.9392, 0.3423, 0.8103], ["H", "1a", 0.9916, 0.4844, 0.4718], ["H", "1a", 0.9894, 0.1082, 0.9244], ["O", "1a", 0.5947, 0.7826, 0.6358], ["N", "1a", 0.3653, 0.2082, 0.7899], ["S", "1a", 0.8294, 0.9678, 0.1502]], "relaxed_in": "r²SCAN+rVV10", "starting_structure": "a measured one from the Crystallography Open Database"}, "ground_state": {"method": "r²SCAN+rVV10", "program": "dft", "energy_above_hull_meV_per_atom": 196, "magnetic_order": "none"}, "notes_on_the_results": {"notes": ["Without the coupling, neither edge is a threefold level that lies clear of the other bands, so no split-off energy is given.", "Spins at the valence edge: the band's two branches lie within 1 meV of each other. Near the zone-boundary point k = (0, 0.5, −0.5) they have no splitting that is linear in k, or one with a coefficient under 0.05 eV Å.", "Spins at the conduction edge: the band's two branches lie within 1 meV of each other. Near the zone-boundary point k = (0.5, −0.5, 0) they have no splitting that is linear in k, or one with a coefficient under 0.05 eV Å."]}, "run_times": {"this_property": ["r²SCAN single point, 2 runs (34 atoms): 8 s (48 k-points) and 13 s (140 k-points) on 16 vCPUs (AMD EPYC).", "r²SCAN single point with band energies, 2 runs (34 atoms, 48 k-points): 11 s (bands at 44 k-points) and 17 s (bands at 130 k-points) on 16 vCPUs (AMD EPYC).", "r²SCAN+SOC single point with band energies (34 atoms, 48 k-points, with a search for the band edges over many further k-points): 83 s on 16 vCPUs (AMD EPYC).", "Together these used 35 vCPU-minutes."]}}